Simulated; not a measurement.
{"formula": "EuZnSi", "space_group": "P6_3/mmc", "property": "Bader charges", "method": {"name": "r²SCAN, with Bader's analysis of the density", "program": "our DFT code", "known_error": "In our tests on over 100 crystals, our DFT code's and VASP's mean charges of an element differed by 0.01 e in the median, and by about 0.3 e at most, in perchlorates, where our DFT code's match a calculation with all the electrons."}, "notes": ["A Bader charge is not an oxidation state: in a salt it's usually smaller, and in an alloy it also counts how the atoms share the space.", "Our own script averages the atoms' charges, and gives any maximum of the density on a bond between two like atoms of a non-metal or metalloid to those atoms.", "Electrons between the atoms, as in an electride, count as an atom's unless the density has a maximum there.", "The remaining notes are on the crystal's structure and ground state.", "r²SCAN puts Eu's filled 4f levels too high, which narrows the gap of a compound of divalent Eu or closes it, and its volume can be 5% too small.", "r²SCAN can choose the wrong magnetic order in a metal."], "caution": "The crystal's structure or ground state is in some doubt; see the notes after the results.", "structure": {"cell": {"a": 4.208, "c": 8.608}, "sites": [["Eu", "2a", 0, 0, 0], ["Zn", "2c", "1/3", "2/3", 0.25], ["Si", "2d", "1/3", "2/3", 0.75]], "relaxed_in": "r²SCAN", "starting_structure": "a measured one from the Crystallography Open Database"}, "values": {"mean_charges_e": {"Eu": 1.35, "Zn": -0.27, "Si": -1.08}, "mean_basin_volumes_Å3": {"Eu": 20.5, "Zn": 19.0, "Si": 26.6}}, "ground_state": {"method": "r²SCAN", "program": "our DFT code", "energy_above_hull_meV_per_atom": 0, "magnetic_order": "ferromagnetic"}, "notes_on_the_results": {"notes": ["The remaining notes are on the crystal's structure and ground state.", "Learned potentials relaxed some other structures of this formula and put them higher, and DFT didn't calculate them, so one may still be lower."]}, "run_times": {"this_property": ["Our DFT code, r²SCAN single point with Bader charges (6 atoms, 864 k-points, spin-polarised): 38 s on 4 vCPUs (AMD EPYC)."]}}